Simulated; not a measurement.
{"formula": "Y2Pt4Zn3Al", "space_group": "P-4m2", "property": "electric field gradients and quadrupole couplings", "method": {"name": "r²SCAN", "program": "dft", "known_error": "These runs use's own PAW data, which differ from the ground state's."}, "notes": ["The gradients are for atoms at rest. Vzz is the tensor's principal value of largest size. A coupling is the size of eQVzz/h, for the isotope's tabulated quadrupole moment Q (Stone, IAEA, INDC(NDS)-0833, 2021). A site's number counts its element's sites in the structure's order.", "Spin–orbit coupling is left out, which can move the gradients at and beside Pt. In our tests it moved some heavy elements' by next to nothing, and Bi's in Bi₂Se₃ by over half."], "caution": "Some of these results are doubtful; see the notes after them.", "structure": {"cell": {"a": 4.082, "c": 10.834}, "sites": [["Y", "2g", 0, 0.5, 0.2389], ["Pt", "1a", 0, 0, 0], ["Pt", "1b", 0.5, 0.5, 0], ["Pt", "2g", 0, 0.5, 0.6383], ["Zn", "1c", 0.5, 0.5, 0.5], ["Zn", "2g", 0, 0.5, 0.8651], ["Al", "1d", 0, 0, 0.5]], "relaxed_in": "r²SCAN", "starting_structure": "a calculated one from the Alexandria database"}, "values": {"sites": {"Y": {"Vzz_1e21_V_per_m2": 3.36, "asymmetry": 0.2}, "Pt1": {"Vzz_1e21_V_per_m2": 15.3, "asymmetry": 0.0, "Vzz_axis": "along c"}, "Pt2": {"Vzz_1e21_V_per_m2": 15.2, "asymmetry": 0.0, "Vzz_axis": "along c"}, "Pt3": {"Vzz_1e21_V_per_m2": -12.3, "asymmetry": 0.41, "Vzz_axis": "along c (towards a neighbouring Zn)"}, "Zn1": {"Vzz_1e21_V_per_m2": -0.43, "asymmetry": 0.0, "isotope": "67Zn", "quadrupole_coupling_size_MHz": 1.26, "highest_NQR_line_MHz": 0.379}, "Zn2": {"Vzz_1e21_V_per_m2": -4.94, "asymmetry": 0.01, "isotope": "67Zn", "quadrupole_coupling_size_MHz": 14.6, "highest_NQR_line_MHz": 4.38}, "Al": {"Vzz_1e21_V_per_m2": -0.92, "asymmetry": 0.0, "isotope": "27Al", "quadrupole_coupling_size_MHz": 3.28, "highest_NQR_line_MHz": 0.983}}}, "ground_state": {"method": "r²SCAN", "program": "dft", "energy_above_hull_meV_per_atom": 72, "magnetic_order": "none"}, "notes_on_the_results": {"notes": ["By Löwdin's projections in the DFT code, Pt1's d orbitals hold 9.19 electrons, and dxy + dx²−y² − (dxz + dyz)/2 − dz² is −0.03, with z along the axis of Vzz; Pt2's d orbitals hold 9.19 electrons, and dxy + dx²−y² − (dxz + dyz)/2 − dz² is −0.03, with z along the axis of Vzz; Pt3's d orbitals hold 9.20 electrons, and dxy + dx²−y² − (dxz + dyz)/2 − dz² is +0.02, with z along the axis of Vzz. These counts move charge from anions to cations, so they compare only between sites with like neighbours, and to about 0.03 electron. A positive imbalance makes Vzz more positive, but uneven p orbitals, which aren't counted, often outweigh it.", "The gradient at Pt1, Pt2 and Pt3 is what is left of large parts that cancel.", "At Y, Zn1, Zn2 and Al, a coarser mesh of k-points may change the gradient by up to a quarter, or by 0.04 × 10²¹ V/m² where it is small.", "We haven't compared a gradient at Pt1, Pt2 and Pt3 with measurement, so the known error doesn't cover it."]}, "run_times": {"this_property": ["r²SCAN single point with electric field gradients (10 atoms, 2,250 k-points): 1.7 min on 4 vCPUs (Intel Xeon).", "r²SCAN single point with electric field gradients on a coarser k-mesh as a check (10 atoms, 968 k-points): 33 s on 4 vCPUs (Intel Xeon).", "r²SCAN single point (10 atoms, 486 k-points): 51 s on 4 vCPUs (Intel Xeon).", "Together these used 12 vCPU-minutes."]}}